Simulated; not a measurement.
{"formula": "Zr4CoCuAs2", "space_group": "Pm", "property": "plasma frequency and Fermi velocity", "method": {"name": "r²SCAN", "program": "The DFT code and BoltzTraP2 26.3.1", "known_error": "In our tests on 28 metals, its plasma frequencies missed the measured ones by 13% in the median and were mostly too high, most of all in the magnets Fe and FeSn, at 1.7 and 2.6 times the measured."}, "notes": ["BoltzTraP2 interpolated the bands from 1473 irreducible k-points. The sums over the Fermi surface are at 300 K, without spin–orbit coupling. The plasma frequency is Drude's, unscreened. All electrons are taken to have one mean free path λ, which isn't calculated. Correlations that make electrons heavier are left out.", "These are the figures of the magnetic order that is given, and can change much with that order.", "The remaining notes are on the crystal's structure and ground state.", "r²SCAN puts the magnetic metals Cr, Fe and Co too low in energy beside many of their compounds, so one that has been made can seem unstable, most of all where that element is among its competing phases."], "caution": "The crystal's structure or ground state is in some doubt; see the notes after the results.", "values": {"plasma_frequency_eV": 1.57, "rms_fermi_velocity_1e5_m_per_s": 1.67, "resistivity_times_mean_free_path_1e-16_ohm_m2": 37.1, "lowest_plasma_frequency_eV": 1.16, "highest_plasma_frequency_eV": 1.78, "resistivity_times_mean_free_path_along_best_axis_1e-16_ohm_m2": 29.1, "resistivity_times_mean_free_path_along_worst_axis_1e-16_ohm_m2": 67.4}, "structure": {"cell": {"a": 5.346, "b": 3.722, "c": 7.639, "beta": 109.75}, "sites": [["Zr", "1a", 0, 0, 0], ["Zr", "1a", 0.4884, 0, 0.5035], ["Zr", "1b", 0.0742, 0.5, 0.6571], ["Zr", "1b", 0.5511, 0.5, 0.1349], ["Co", "1a", 0.4056, 0, 0.8729], ["Cu", "1b", 0.1441, 0.5, 0.2833], ["As", "1a", 0.913, 0, 0.3661], ["As", "1b", 0.6417, 0.5, 0.7847]], "relaxed_in": "r²SCAN", "starting_structure": "a calculated one from the Open Quantum Materials Database"}, "ground_state": {"method": "r²SCAN", "program": "dft", "energy_above_hull_meV_per_atom": 29, "magnetic_order": "antiferromagnetic"}, "notes_on_the_results": {"notes": ["The plasma frequency is 1.78 eV along b, 1.70 along a and 1.16 normal to the ab plane, with a root mean square of 1.57. On their own k-mesh, these sums have 0.61 states per eV and atom at the Fermi level.", "The resistivity times λ is 29.1 × 10⁻¹⁶ Ω m² along b, 31.6 along a and 67.4 normal to the ab plane, with a harmonic mean of 37.1.", "The remaining notes are on the crystal's structure and ground state.", "Only some starts reach its moments, and DFT often gives such a metal moments that the real one lacks, so this one's may not be real."]}, "run_times": {"this_property": ["r²SCAN single point with band energies, 10 runs (16 atoms, 400 k-points, spin-polarised): from 98 s (bands at 88 k-points) to 4.0 min (bands at 320 k-points) on 16 vCPUs (AMD EPYC), summing to 28 min.", "BoltzTraP2, band interpolation and Boltzmann transport, 4 runs (16 atoms): from 3 s (14 bands, 88 irreducible k-points) to 14 s (16 bands, 1,473 irreducible k-points) on 4 vCPUs (AMD EPYC), summing to 26 s.", "Together these used 7.6 vCPU-hours."]}}